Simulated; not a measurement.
{"formula": "NaSi3BO8", "space_group": "P-1", "property": "the bulk modulus, at the volume where the RPA's energy is least", "method": {"name": "the RPA on the bulk modulus, starting from the crystal as relaxed in r²SCAN", "program": "VASP 6.6.1; our DFT code", "by_quantity": ["bulk modulus: RPA; Reuss's bound; on PBEsol's orbitals, and not r²SCAN's; only a stand-in for this quantity"], "in_general": "Exact exchange plus correlation in the random-phase approximation (RPA), on r²SCAN's orbitals (usually PBEsol's with Na), at five volumes, without vibrations. The ground state's method gives the curve's shape. Against measurements listed by Goldzak et al. (2022) and Levämäki et al. (2014), it missed on average by 2% for seven simple insulators, 4% for ten nonmagnetic transition metals and 7% for five soft metals. r²SCAN missed by 3, 8 and 6%. VASP gives the exchange and correlation energies, or our DFT code for a soft metal, and the other repeats them only in a separate check. Our own scripts choose the cells, combine and extrapolate the runs, and fit the curve.", "caveats": ["The error is judged from the energies' scatter and their changes with the settings, and from the error of the volume, on which a modulus depends steeply. It leaves out the RPA's own error."]}, "notes": ["The exact exchange has a correction for the frozen outer core of Si, from separate runs with and without those shells in the valence.", "The error is judged from the energies' scatter and their changes with the settings, and from the error of the volume, on which a modulus depends steeply. It leaves out the RPA's own error. The calculations went as far as 16 k-points, with reduced cutoffs on the finest mesh."], "values": {"bulk_modulus_by_the_RPA_in_GPa": "66 (Reuss's bound; only a stand-in for this quantity)"}, "structure": {"cell": {"a": 6.818, "b": 7.194, "c": 7.441, "alpha": 115.37, "beta": 100.68, "gamma": 107.03}, "sites": [["Na", "2i", 0.1322, 0.2629, 0.2483], ["Si", "2i", 0.2096, 0.8161, 0.1964], ["Si", "2i", 0.3192, 0.8028, 0.6009], ["Si", "2i", 0.3541, 0.5471, 0.8192], ["B", "2i", 0.2216, 0.173, 0.8523], ["O", "2i", 0.0035, 0.143, 0.8722], ["O", "2i", 0.2035, 0.7085, 0.3491], ["O", "2i", 0.2119, 0.9427, 0.7492], ["O", "2i", 0.2349, 0.6506, 0.982], ["O", "2i", 0.2721, 0.2801, 0.7303], ["O", "2i", 0.2748, 0.571, 0.6101], ["O", "2i", 0.3827, 0.3103, 0.0735], ["O", "2i", 0.4181, 0.0619, 0.3256]], "relaxed_in": "r²SCAN", "starting_structure": "a measured one from the Crystallography Open Database"}, "notes_on_the_results": {"notes": ["VASP calculated the energy by the RPA, with exact exchange, on PBEsol's orbitals, at 9.26, 10.24, 11.31, 12.50 and 13.82 Å³ per atom. The cell's shape changes as it does under a slight pressure in r²SCAN. At each volume, r²SCAN relaxed the atoms.", "Bulk modulus by the RPA: 66 ± 8 GPa, at zero pressure and without vibrations. That is at 11.40 Å³ per atom, where its energy is least.", "From the same cells r²SCAN gives 68 GPa, at its own 11.31 Å³ per atom. The two methods' own moduli differ by no more than the error, so this doesn't settle which is the larger.", "Both methods' values here are for a cell whose shape is free, which is Reuss's bound. This crystal yields unevenly, so in r²SCAN Hill's mean, which a ground state's stiffness gives, is about 9% higher. That difference comes from the definition, and not from the method.", "At those volumes the RPA's energy lies 121, 27, 0, 17 and 61 meV per atom above the lowest of them, and r²SCAN's figures are 115, 27, 0, 21 and 67.", "r²SCAN's curve is scaled and tilted to fit the RPA's energies, which scatter about it by 2.2 meV per atom. The symmetry is kept, so nothing here tests whether the crystal is stable."], "on_the_method": {"uncertainty_of_the_calculation": {"bulk modulus": "7.3 GPa"}}}, "run_times": {"this_calculation": ["Our DFT code, r²SCAN relaxation in a fixed cell, 11 runs (26 atoms, 150 k-points): from 25 s (5 steps) to 2.2 min (6 steps) on 16 vCPUs, summing to 8.4 min."]}}